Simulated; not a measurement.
{"material": "amorphous Al₅₀Si₃₈Zr₁₂ oxide", "nominal_atomic_percent": {"Al": 18.18, "O": 63.64, "Si": 13.82, "Zr": 4.36}, "how_its_cells_were_made": "The learned potential PET-MAD-S 1.6 cooled 6 melts of about 99 atoms (starting temperature 3700 to 4300 K) at 82 to 94 K/ps, with its pressure corrected to DFT's, to 45% of their starting temperature, and then to 300 K in a few ps. VASP, in r²SCAN+rVV10 without spin, then relaxed each glass's atoms and volume at 0 K. Springs kept the hot anions from pairing. So fast a quench leaves more disorder than a real glass has, and the composition may really crystallise or unmix.", "cell": "Number 2 of 6. One cell's values scatter about the glass's.", "atoms_in_the_cell": {"Al": 18, "O": 63, "Si": 13, "Zr": 5}, "structure": {"method": "A learned potential's quench, last relaxed in r²SCAN+rVV10 by our DFT code.", "cubic_cell_side_angstrom": 11.076, "positions_angstrom": {"Al": [[5.9, 7.69, 9.52], [9.96, 1.86, 5.75], [1.65, 5.38, 3.59], [7.34, 6.01, 0.58], [10.11, 0.66, 8.92], [7.66, 8.71, 6.1], [8.6, 3.99, 4.55], [4.71, 7.74, 6.99], [10.8, 9.15, 7.06], [8.77, 3.64, 0.46], [5.73, 9.33, 4.25], [10.65, 9.0, 2.07], [7.32, 1.57, 9.5], [8.06, 6.28, 8.38], [9.15, 10.43, 4.51], [2.75, 10.61, 2.15], [5.62, 4.7, 8.06], [7.63, 8.35, 2.41]], "O": [[10.36, 10.03, 8.58], [7.78, 1.88, 7.79], [6.28, 1.06, 2.88], [6.39, 1.9, 11.01], [8.82, 0.21, 2.92], [9.35, 9.38, 6.03], [5.93, 1.6, 6.05], [10.55, 10.18, 0.65], [0.46, 7.55, 7.35], [5.96, 0.52, 8.92], [5.2, 7.9, 0.01], [1.37, 6.02, 5.18], [7.13, 9.16, 9.41], [7.64, 9.23, 4.23], [1.95, 10.55, 3.65], [7.31, 6.63, 10.0], [0.07, 1.34, 10.31], [1.91, 0.3, 0.82], [8.5, 2.18, 1.48], [9.45, 3.57, 6.06], [8.06, 9.48, 1.05], [5.01, 8.99, 8.28], [10.51, 3.54, 0.6], [1.95, 3.71, 3.19], [1.94, 3.03, 0.01], [7.84, 7.57, 7.34], [6.98, 10.36, 6.98], [8.62, 0.34, 9.93], [4.54, 3.49, 1.08], [1.82, 5.65, 7.87], [3.1, 7.53, 6.48], [5.32, 3.83, 9.55], [1.0, 8.24, 1.56], [9.42, 7.73, 2.36], [1.0, 9.78, 6.06], [6.93, 3.71, 4.75], [9.07, 5.41, 3.71], [0.2, 5.89, 2.4], [11.0, 1.33, 1.97], [5.87, 8.94, 2.54], [10.64, 9.59, 3.72], [7.4, 4.71, 7.9], [8.45, 0.79, 5.54], [4.8, 10.75, 4.46], [9.67, 5.61, 8.39], [3.52, 9.2, 1.62], [4.56, 2.54, 4.29], [5.58, 10.5, 0.55], [9.04, 5.46, 0.98], [6.97, 4.3, 0.5], [2.6, 6.22, 2.36], [5.81, 8.3, 5.68], [9.57, 2.63, 3.86], [0.13, 3.86, 9.18], [5.29, 6.51, 8.2], [7.05, 6.79, 2.03], [4.99, 4.05, 6.57], [10.1, 7.69, 9.96], [10.84, 0.63, 4.88], [8.53, 2.98, 9.88], [1.3, 6.19, 10.97], [3.71, 1.02, 2.47], [10.33, 1.72, 7.55]], "Si": [[7.24, 0.92, 6.62], [5.0, 9.08, 1.09], [5.61, 3.11, 5.44], [9.53, 1.64, 2.61], [4.87, 1.07, 3.65], [1.41, 6.71, 1.41], [0.44, 3.08, 10.55], [9.63, 6.07, 2.39], [6.18, 10.11, 8.47], [1.74, 6.69, 6.61], [5.69, 3.4, 11.04], [0.35, 0.47, 0.66], [0.74, 10.41, 4.63]], "Zr": [[9.28, 3.63, 8.09], [0.39, 6.16, 9.17], [2.84, 2.8, 1.76], [9.07, 9.27, 10.24], [7.15, 0.38, 1.29]]}}, "density": {"method": "The volume that VASP's r²SCAN+rVV10 gave after the learned potential's quench.", "known_error": "It was 4% from the measured density (root mean square) in 45 oxide glasses and dense films.", "g_per_cm3": 2.83}, "thermal_conductivity": {"method": "Calculated by the harmonic theory of Allen and Feldman, in r²SCAN+rVV10 without spin, by our plane-wave PAW DFT code. That relaxed the cell's atoms again at its volume, to 0.003 eV/Å, and found its force constants by perturbation theory, at 500 eV and Γ. They were interpolated to 4×4×4 wavevectors, with the long-ranged forces of the Born charges. A mode's diffusivity sums its couplings to the others by the heat flux, and we gave that sum's delta function a Gaussian's standard deviation of 1.5 meV, which is four spacings of the lower half of the modes. The modes have Bose–Einstein statistics, and the structure is frozen at every temperature. Anharmonicity, the long free paths of sound waves, any electrons' heat and a film's interfaces are left out.", "known_error": "It usually reads low, and it failed its check on films. For about 55 bulk oxide glasses at room temperature, it gave a median 0.8 of the measured value, and 0.65 to 1.1 for eight in ten. About a quarter of those were measured as diffusivities, which we multiplied by our own heat capacities. For 19 oxide and nitride films the median was 0.8 too, but that range was 0.5 to 1.6, and it predicted the changes between one laboratory's films no better than assuming none. In–Zn and In–Ga–Zn oxides read 0.45 to 0.75, and no oxide of Hf or Zr could be checked. Other temperatures are nearly unchecked, and the cold values can be much lower still, as Si₃N₄'s was at 100 K.", "at_300_k_w_per_m_k": 0.836, "along_x_y_and_z_at_300_k_w_per_m_k": [0.665, 0.867, 0.975], "by_temperature_w_per_m_k": {"100 K": 0.388, "150 K": 0.557, "200 K": 0.679, "250 K": 0.769, "300 K": 0.836, "400 K": 0.925, "500 K": 0.979, "600 K": 1.01}}, "dielectric_response": {"method": "Perturbation theory in r²SCAN+rVV10 by our DFT code, on a shifted 2×2×2 mesh, with the ions' part from the harmonic modes at Γ. One soft mode can dominate that part in a cell.", "known_error": "These weren't themselves checked against measurements. In 356 oxide cells both constants were a median 2% above those of a method in VASP, whose static constant erred by about 25% against measured oxides. That one was 1.6 to 1.8 times too high for five of nine films with much La or Zr, and only 0.4 to 0.6 of the four highest measured constants, those of Nb₂O₅, SrTa₂O₆, LaLuO₃ and a bismuth borate.", "electronic_dielectric_constant": 2.57, "static_dielectric_constant": 6.75, "mean_born_charges_e": {"Al": 2.7, "O": -1.77, "Si": 3.18, "Zr": 4.35}}, "run_times": ["r²SCAN+rVV10 relaxation, perturbation theory with a field and Allen–Feldman sums in our DFT code (99 atoms): 453 s on 16 vCPUs (AMD EPYC)."]}